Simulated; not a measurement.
{"formula": "Tl3CrSb2Se6", "space_group": "C2/m", "property": "Mössbauer parameters", "of": {"nucleus": "121Sb"}, "method": {"name": "r²SCAN+rVV10", "program": "dft", "known_error": "In our tests its isomer shifts missed 16 measured ones by 0.5 mm/s on average, and its quadrupole couplings missed 83 measured ones of various elements, three of them Sb's, by 10% in the median."}, "notes": ["The parameters are for atoms at rest. Velocities are for the γ ray of 37.13 keV. The coupling is eQVzz, for the ground level's tabulated quadrupole moment Q of −543 mb (Stone, IAEA, INDC(NDS)-0833, 2021).", "The hyperfine field rests on the calculated magnetic order, leaves out its orbital and dipolar parts, and isn't given as a value. At Sb in Pd₂MnSb it was 15% too large (Phys. Rev. C 13, OSTI 7362589).", "The isomer shift is against InSb, from the density at the nucleus by a straight line that is fitted to the measured shifts of 16 sites. In our tests that line put InSb itself at +0.47 mm/s, and not at zero. How well it ranks similar crystals hasn't been tested.", "Spin–orbit coupling is left out, which can move the gradients at and beside Tl and Sb. In our tests it moved some heavy elements' by next to nothing, and Bi's in Bi₂Se₃ by over half.", "The gradients are those of the magnetic state, whose order, uneven filling of the orbitals or slight distortion can give a site a gradient or an asymmetry that the structure's symmetry forbids.", "The remaining notes are on the crystal's structure and ground state.", "r²SCAN+rVV10 can choose the wrong magnetic order, or give one to a crystal that really has none."], "caution": "The crystal's structure or ground state is in some doubt; see the notes after the results.", "values": {"sites": {"Sb": {"isomer_shift_mm_per_s": -7.72, "quadrupole_coupling_mm_per_s": -0.58, "Vzz_1e21_V_per_m2": 1.33, "asymmetry": 0.23, "Vzz_axis": "at 53° to its shortest bond (to Se)", "contact_hyperfine_field_T": null}}}, "structure": {"cell": {"a": 6.983, "b": 12.028, "c": 7.899, "beta": 106.85}, "sites": [["Tl", "2a", 0, 0, 0], ["Tl", "4g", 0, 0.324, 0], ["Cr", "2d", 0, 0.5, 0.5], ["Sb", "4h", 0, 0.1666, 0.5], ["Se", "4i", 0.266, 0, 0.7067], ["Se", "8j", 0.216, 0.3481, 0.6969]], "relaxed_in": "r²SCAN+rVV10", "starting_structure": "a calculated one from the Alexandria database"}, "ground_state": {"method": "r²SCAN+rVV10", "program": "dft", "energy_above_hull_meV_per_atom": 20, "magnetic_order": "ferromagnetic", "kind_of_order_is_decided_in_this_method": false}, "notes_on_the_results": {"notes": ["At Sb the calculation gives a contact hyperfine field of +2.4 T, counted as positive along the crystal's net spin moment.", "By Löwdin's projections, Sb's valence shell holds 1.93 s and 2.42 p electrons, of which the p orbital along the axis of Vzz holds 0.80 electrons, and the two across it 0.81 each on average. These counts move charge from anions to cations, so they compare only between sites with like neighbours, and to about 0.03 electron. In our tests an imbalance of under 0.2 electron followed the gradient poorly. In a few test crystals an s electron was worth about −19 mm/s of shift, and a p electron +1.", "The remaining notes are on the crystal's structure and ground state.", "The magnetic order is undecided, since the lowest states are too close to rank with confidence.", "The gap depends on the order: in r²SCAN+rVV10 and on the same k-points, another state, with opposed spins and no net moment, has a gap that is 0.47 eV wider.", "Calculated moments can open a gap as narrow as this crystal's in one that is really a metal, as r²SCAN's do in TaSe₂, though a real gap may also be wider."]}, "run_times": {"this_property": ["r²SCAN+rVV10 single point with electric field gradients (12 atoms, 160 k-points, spin-polarised): 45 s on 16 vCPUs (Intel Xeon).", "r²SCAN+rVV10 single point (12 atoms, 160 k-points, spin-polarised): 96 s on 16 vCPUs (Intel Xeon).", "Together these used 38 vCPU-minutes."]}}